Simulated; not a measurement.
{"material": "amorphous La₂O₃", "defect": "B in place of La", "method": "These results are calculated by density functional theory, in the hybrid HSE06 unless a key names another functional. The film is modelled by 6 periodic cells, with no surface, which were chosen from 9 for a low energy and a wide gap. First the learned potential PET-MAD-S 1.6 quenched them from the melt at about 400 K/ps, with springs to keep hot anions from pairing. r²SCAN then aged each by keeping whichever of over 100 local disturbances lowered it, and r²SCAN+rVV10 relaxed it to zero stress. Plain r²SCAN then relaxed its atoms once more. Each site is a random La atom of a cell. The film only relaxes about the defect, and isn't melted or annealed with it, so an impurity that was there during growth may be bonded otherwise. Our plane-wave PAW DFT code relaxed each charge at fixed volume and spin, first in r²SCAN (500 eV) from distorted starts and from the neighbouring charges' structures, and then in HSE06 (450 eV) from the best of those, at Γ. Spin–orbit coupling and zero-point motion are left out. Charged cells have Kumagai and Oba's correction, and vertical levels that of Gake et al., both in our own code, with the film's dielectric constants from perturbation theory in r²SCAN, at Γ in one to three of its cells.", "known_error": "In our tests, mostly on vacancies, H and main-group guests in oxides and nitrides, a site's thermodynamic level in HSE06 moved by 0.05 eV in VASP at the same structures (root mean square), by 0.2 in a cell four times as large, and by 0.2 with 60% more starts, which moved a mean of six sites by 0.1. Most hardly moved, and a few by 1 eV or more. Those starts moved HSE06's vertical levels by 0.4 eV, and formation energies in both HSE06 and r²SCAN by 0.2, apart from two sites in Si₃N₄. Where we compared them, HSE06's gaps of such cells lay from about 1.5 eV under measured ones (SiO₂ and AlN) to about 1 over (Nb₂O₅), so whether a level near an edge is in a real film's gap isn't settled.", "check_against_measurements": "In HSE06, eleven vertical levels in amorphous oxides were 0.9 eV from measured absorption, photoemission and detrapping energies (root mean square), which misses our bar of 0.6, though an absorption also has the attraction that these leave out. The error in a change was 1.2 eV, against 2.1 for predicting none. HSE06's thermodynamic levels in two silicate glasses failed against redox potentials in melts: under 80% of pairs were in order, and changes were worse than predicting none. A melt compensates each charge and these cells don't, and the errors follow the defect's charge, by about 1 eV for each unit.", "definitions": "A level is the Fermi level at which two relaxed charges are equal in energy, whatever barrier lies between them. A vertical level keeps the atoms of its first charge, and has no attraction between electron and hole. Each method's edges are its own highest filled and lowest empty levels of the same cell with nothing added. They can be tail states, and they and the film's own traps can lie on the miscoordinated atoms that a fast quench leaves. U is the level at which a charge gains an electron less that at which it loses one. It is given only at sites where every carrier is on or beside the defect, and the spin on the B changes in both steps with no bond between anions made or broken, so its mean needn't be the difference of the mean levels. A carrier counts as spread if under about half of it lies in a sphere of 15 atoms' volume. So small a cell can't hold a shallow, hydrogen-like state. A state with no unpaired electron is spin-restricted. Each method has its own state of each charge, which is the lowest that it found, except that one with a spread carrier has to be 0.7 eV lower to count, and one with a carrier trapped elsewhere 0.5 eV. Charges that weren't tried can be lower, as the film itself can trap further carriers. A bond is any contact within 0.45 Å of the covalent radii's sum that no third atom bridges at over 80°. Formation energies have the Fermi level at the method's own valence edge, and exchange atoms with α-rhombohedral B and double hcp La. They leave out what the glass itself gained, where undoing the defect shows a gain. If the B held all the change, its formal valence would be the charge plus 3. An atom's spin or share is that in its Voronoi cell.", "charges_tried": ["+1", "0", "−1"], "site": "1 of 6", "place_angstrom": [1.86, 6.72, 3.96], "bonds_of_the_La_that_was_there_in_r2scan": "O at 2.28, O at 2.32, O at 2.33, O at 2.45, O at 2.70, O at 2.82 Å", "the_host_cells_atoms_by_number_of_bonds_in_r2scan": {"La": {"5": 2, "6": 22, "7": 17, "8": 1}, "O": {"3": 2, "4": 44, "5": 15, "6": 2}}, "structure_before_relaxing_made_from_the_r2scan_host": {"lattice_angstrom": [[12.027, 0.23, 0.23], [0.225, 12.414, -0.317], [0.245, -0.328, 12.133]], "positions_angstrom": {"La1": [8.21, 11.82, 6.51], "La2": [6.06, 0.1, 10.28], "La3": [2.31, 11.12, 9.7], "La4": [4.23, 10.18, 3.52], "La5": [5.82, 3.58, 11.82], "La6": [10.24, 11.91, 10.28], "La7": [8.06, 4.83, 2.61], "La8": [2.68, 5.59, 10.48], "La9": [1.64, 2.22, 10.28], "La10": [10.46, 7.85, 5.32], "La11": [8.44, 8.94, 8.68], "La12": [3.69, 0.41, 1.14], "La13": [8.68, 6.9, 11.78], "La14": [6.08, 7.59, 5.55], "La15": [1.89, 1.33, 4.78], "La16": [4.69, 2.47, 7.89], "La17": [10.92, 2.04, 8.06], "La18": [7.89, 3.05, 5.91], "La19": [10.48, 9.98, 0.78], "La20": [12.02, 8.44, 9.94], "La21": [5.65, 0.74, 4.33], "La22": [10.21, 0.74, 4.25], "La23": [6.44, 10.21, 0.36], "La24": [6.69, 5.4, 8.74], "La25": [4.8, 11.11, 6.89], "La26": [12.77, 10.44, 3.64], "La27": [10.15, 3.08, 11.61], "La28": [5.02, 7.0, 1.94], "La29": [11.16, 4.2, 4.68], "La30": [8.05, 9.98, 3.64], "La31": [2.45, 8.18, 7.1], "La32": [12.13, 0.87, 1.32], "La33": [2.09, 3.74, 1.67], "La34": [11.43, 6.48, 1.63], "La35": [10.75, 5.68, 8.29], "La36": [7.64, 1.15, 1.41], "La37": [1.79, 4.49, 6.97], "La38": [4.96, 8.41, 9.93], "La39": [-0.36, 10.62, 6.63], "La40": [4.68, 4.27, 4.52], "La41": [2.13, 8.89, 0.52], "O42": [6.67, 15.31, 3.55], "O43": [10.18, 0.83, 12.66], "O44": [6.18, 3.08, 9.66], "O45": [8.02, 11.68, 11.45], "O46": [12.71, 5.19, 3.24], "O47": [3.74, 9.72, 8.36], "O48": [10.08, 10.51, 5.04], "O49": [8.19, 8.41, 5.53], "O50": [3.61, -0.27, 5.23], "O51": [4.93, 5.98, 10.16], "O52": [11.24, 11.61, 2.31], "O53": [4.13, 9.05, 5.65], "O54": [0.99, 9.72, 8.24], "O55": [7.79, 3.27, 0.75], "O56": [0.81, 8.76, 5.38], "O57": [8.37, 9.17, 1.33], "O58": [9.26, 3.05, 3.93], "O59": [9.66, 4.15, 6.99], "O60": [2.84, 3.67, 8.86], "O61": [6.36, 1.2, 6.61], "O62": [0.34, 0.31, 9.21], "O63": [3.15, 6.08, 5.79], "O64": [12.26, -0.14, 5.5], "O65": [0.18, 1.83, 3.12], "O66": [6.65, 5.93, 0.74], "O67": [6.82, 10.91, 8.23], "O68": [5.76, 1.3, 12.34], "O69": [12.46, 2.97, 6.36], "O70": [11.65, 3.73, 9.54], "O71": [9.92, 6.11, 3.69], "O72": [10.47, 8.05, 7.76], "O73": [12.19, 3.25, 0.33], "O74": [6.25, 5.93, 3.83], "O75": [5.4, -0.7, 2.39], "O76": [9.75, 11.13, 8.1], "O77": [3.37, 2.08, 2.91], "O78": [2.57, 8.07, 10.4], "O79": [2.37, 11.26, 1.96], "O80": [3.37, 2.91, 5.96], "O81": [1.17, 6.3, 8.57], "O82": [11.95, 6.03, 6.03], "O83": [6.0, 8.74, 3.21], "O84": [3.52, 5.35, 2.78], "O85": [7.18, 8.46, 10.69], "O86": [1.92, 6.2, 12.65], "O87": [3.96, 0.41, 8.9], "O88": [8.23, 12.45, 3.33], "O89": [9.57, 5.42, 0.74], "O90": [2.79, 8.46, 2.81], "O91": [9.47, 1.61, 9.86], "O92": [2.41, 12.83, 11.41], "O93": [6.44, 10.93, 5.06], "O94": [6.06, 4.38, 6.74], "O95": [6.32, 7.57, 7.95], "O96": [8.83, 6.16, 9.56], "O97": [11.71, 8.67, 2.54], "O98": [3.4, 3.55, 11.76], "O99": [4.47, 8.76, 0.38], "O100": [9.95, 9.49, 10.46], "O101": [0.57, 10.22, 11.31], "O102": [11.13, 7.52, 11.95], "O103": [4.73, -1.43, 11.38], "O104": [9.4, 1.2, 6.42], "B105": [1.86, 6.72, 3.96]}}, "gap_in_hse06_ev": 4.92, "gap_in_r2scan_ev": 3.86, "levels": [{"charges": "+1/0", "above_valence_edge_in_hse06_ev": 0.75, "below_conduction_edge_in_hse06_ev": 4.17, "above_valence_edge_in_r2scan_ev": 0.07, "notes_on_hse06": ["Here a carrier lies mainly on the film's atoms beyond the defect's first neighbours at charge +1, in a trap that the film has anyway or that the defect made."]}, {"charges": "0/−1", "above_valence_edge_in_hse06_ev": 4.09, "below_conduction_edge_in_hse06_ev": 0.83, "above_valence_edge_in_r2scan_ev": 3.29, "notes_on_hse06": ["Here a carrier lies mainly on the film's atoms beyond the defect's first neighbours at charge −1, in a trap that the film has anyway or that the defect made."]}], "states_in_hse06": [{"charge": "+1", "unpaired_electrons": 1, "carriers": "some trapped elsewhere in the film", "lowest_of_the_charges_tried_at_fermi_levels": "below 0.75 eV", "formation_energy_in_r2scan_ev": 2.12, "correction_included_in_hse06_ev": -0.14, "bonds_of_the_added_B": "O at 1.39, O at 1.39, O at 1.41 Å", "atoms_with_most_spin": [{"atom": "O100", "spin": 0.7, "from_the_added_atom_angstrom": 8.1, "bonds": "La at 2.46, La at 2.67, La at 2.68, La at 2.77, La at 2.82 Å"}, {"atom": "O85", "spin": 0.25, "from_the_added_atom_angstrom": 7.4, "bonds": "La at 2.37, La at 2.43, La at 2.45, La at 2.49 Å"}], "other_minima": [{"uncorrected_energy_over_this_in_hse06_ev": 0.19, "unpaired_electrons": 1}], "unpaired_electrons_tried_in_either_method": [1], "starts": {"HSE06": 3, "r²SCAN": 13}, "largest_force_ev_per_angstrom": 0.018, "relaxed_positions_of_atoms_that_moved_over_0.15_angstrom": {"La3": [2.11, 11.0, 9.63], "La4": [4.28, 9.98, 3.52], "La5": [5.78, 3.54, 11.98], "La7": [8.24, 4.85, 2.55], "La8": [2.69, 5.54, 10.28], "La10": [10.62, 7.79, 5.52], "La11": [8.33, 8.86, 8.49], "La12": [3.58, 0.17, 1.1], "La21": [5.71, 0.56, 4.36], "La28": [5.27, 6.9, 1.97], "La31": [2.36, 8.2, 6.81], "La32": [12.1, 1.19, 1.41], "La33": [2.2, 3.99, 1.45], "La34": [11.57, 6.58, 1.7], "La35": [10.69, 5.52, 8.37], "La37": [1.85, 4.58, 6.69], "La39": [-0.34, 10.8, 6.7], "La40": [4.79, 4.21, 4.28], "La41": [2.27, 8.54, 0.71], "O42": [6.61, 15.12, 3.54], "O44": [6.01, 3.13, 9.67], "O46": [13.5, 5.73, 3.55], "O48": [10.02, 10.69, 5.05], "O49": [8.3, 8.37, 5.74], "O50": [3.6, -0.39, 5.1], "O51": [4.85, 6.12, 10.13], "O52": [11.35, 11.72, 2.27], "O54": [0.97, 9.58, 8.11], "O56": [0.62, 8.94, 5.41], "O58": [9.21, 3.19, 4.02], "O60": [2.75, 3.69, 8.63], "O62": [0.35, 0.12, 8.84], "O63": [2.99, 6.15, 5.06], "O65": [-0.08, 1.99, 3.29], "O66": [6.87, 6.0, 0.7], "O71": [10.2, 6.16, 3.68], "O72": [10.44, 7.89, 7.96], "O74": [6.43, 5.83, 3.88], "O75": [5.31, -0.85, 2.42], "O76": [9.72, 10.97, 8.17], "O77": [2.68, 1.8, 2.48], "O78": [2.48, 8.23, 10.57], "O79": [2.49, 10.66, 1.99], "O80": [3.43, 2.93, 5.71], "O81": [1.42, 6.43, 8.38], "O82": [11.77, 5.93, 6.27], "O83": [6.14, 8.63, 3.38], "O84": [4.37, 4.66, 1.94], "O86": [1.92, 5.87, 12.5], "O89": [9.76, 5.44, 0.8], "O90": [2.89, 7.48, 3.05], "O92": [2.25, 12.65, 11.35], "O96": [8.76, 5.85, 9.67], "O97": [11.96, 8.83, 2.23], "O98": [3.29, 3.43, 11.48], "O99": [4.59, 8.69, 0.59], "O100": [9.49, 9.25, 10.63], "O101": [0.03, 10.26, 10.83], "B105": [2.42, 6.41, 3.8]}}, {"charge": "0", "unpaired_electrons": 0, "lowest_of_the_charges_tried_at_fermi_levels": "above 0.75 eV and below 4.09 eV", "formation_energy_in_r2scan_ev": 2.19, "bonds_of_the_added_B": "O at 1.40, O at 1.40, O at 1.41 Å", "unpaired_electrons_tried_in_either_method": [0], "starts": {"HSE06": 2, "r²SCAN": 10}, "largest_force_ev_per_angstrom": 0.044, "relaxed_positions_of_atoms_that_moved_over_0.15_angstrom": {"La1": [8.23, 11.89, 6.66], "La2": [5.91, 0.1, 10.3], "La4": [4.17, 9.96, 3.52], "La7": [8.24, 4.89, 2.54], "La8": [2.66, 5.56, 10.25], "La9": [1.7, 2.21, 10.13], "La10": [10.6, 7.78, 5.38], "La14": [6.17, 7.45, 5.53], "La19": [10.4, 10.12, 0.8], "La21": [5.76, 0.5, 4.34], "La26": [12.61, 10.37, 3.66], "La27": [10.21, 3.22, 11.56], "La28": [5.18, 6.9, 1.96], "La30": [8.18, 9.86, 3.71], "La31": [2.3, 8.25, 6.88], "La32": [12.05, 1.03, 1.26], "La33": [2.09, 3.99, 1.36], "La34": [11.56, 6.75, 1.87], "La37": [1.87, 4.6, 6.64], "La39": [-0.36, 10.84, 6.72], "La40": [4.68, 4.01, 4.04], "La41": [2.2, 8.59, 0.6], "O42": [6.66, 15.06, 3.42], "O43": [10.14, 1.0, 12.66], "O44": [6.04, 3.14, 9.66], "O46": [13.34, 5.72, 3.49], "O48": [9.9, 10.83, 5.19], "O49": [8.3, 8.21, 5.41], "O50": [3.64, -0.42, 5.12], "O51": [4.82, 6.11, 10.04], "O56": [0.6, 9.01, 5.49], "O60": [2.77, 3.72, 8.59], "O62": [0.44, 0.28, 8.84], "O63": [2.95, 6.1, 4.9], "O65": [0.06, 1.92, 3.17], "O66": [6.78, 6.02, 0.68], "O71": [10.13, 5.98, 3.66], "O74": [6.34, 5.74, 3.81], "O75": [5.2, -0.87, 2.45], "O76": [9.73, 11.02, 8.26], "O77": [3.1, 2.02, 2.73], "O78": [2.53, 8.23, 10.5], "O79": [2.38, 10.69, 1.98], "O80": [3.43, 2.94, 5.73], "O81": [1.37, 6.44, 8.36], "O82": [11.8, 5.92, 6.18], "O83": [6.05, 8.63, 3.37], "O84": [4.27, 4.72, 1.82], "O86": [1.94, 5.84, 12.51], "O88": [8.24, 12.34, 3.09], "O89": [9.83, 5.68, 0.74], "O90": [2.53, 7.6, 3.03], "O91": [9.62, 1.68, 9.86], "O93": [6.63, 10.92, 5.18], "O96": [8.8, 6.01, 9.64], "O97": [11.03, 8.79, 3.0], "O98": [3.28, 3.44, 11.44], "O99": [4.5, 8.69, 0.59], "O100": [9.89, 9.01, 10.66], "O101": [0.12, 10.68, 11.01], "O102": [12.01, 8.09, 12.37], "B105": [2.25, 6.42, 3.74]}}, {"charge": "−1", "unpaired_electrons": 1, "carriers": "some trapped elsewhere in the film", "lowest_of_the_charges_tried_at_fermi_levels": "above 4.09 eV", "formation_energy_in_r2scan_ev": 5.48, "correction_included_in_hse06_ev": 0.25, "bonds_of_the_added_B": "O at 1.38, O at 1.40, O at 1.41 Å", "atoms_with_most_spin": [{"atom": "La31", "spin": 0.25, "from_the_added_atom_angstrom": 3.8, "bonds": "O at 2.32, O at 2.38, O at 2.38, O at 2.39, O at 2.88 Å"}, {"atom": "La37", "spin": 0.12, "from_the_added_atom_angstrom": 3.4, "bonds": "O at 2.31, O at 2.35, O at 2.42, O at 2.44, O at 2.59, O at 2.81 Å"}], "other_minima": [{"uncorrected_energy_over_this_in_hse06_ev": 0.1, "unpaired_electrons": 1}], "unpaired_electrons_tried_in_either_method": [1], "starts": {"HSE06": 2, "r²SCAN": 16}, "largest_force_ev_per_angstrom": 0.035, "relaxed_positions_of_atoms_that_moved_over_0.15_angstrom": {"La1": [8.23, 11.9, 6.65], "La2": [5.88, 0.16, 10.28], "La4": [4.16, 9.99, 3.49], "La5": [5.71, 3.66, 11.9], "La6": [10.15, 12.06, 10.32], "La7": [8.23, 4.89, 2.55], "La8": [2.71, 5.57, 10.18], "La9": [1.67, 2.22, 10.08], "La10": [10.56, 7.76, 5.43], "La14": [6.11, 7.39, 5.59], "La16": [4.7, 2.55, 7.75], "La17": [10.97, 2.15, 7.95], "La19": [10.32, 10.18, 0.8], "La21": [5.8, 0.49, 4.31], "La26": [12.56, 10.31, 3.66], "La27": [10.17, 3.29, 11.49], "La28": [5.17, 6.9, 2.03], "La30": [8.17, 9.8, 3.73], "La31": [2.32, 8.29, 6.93], "La32": [12.01, 1.02, 1.21], "La33": [2.02, 4.01, 1.27], "La34": [11.52, 6.82, 1.92], "La36": [7.61, 1.31, 1.38], "La37": [1.93, 4.65, 6.6], "La38": [4.93, 8.38, 9.77], "La39": [-0.35, 10.83, 6.72], "La40": [4.63, 3.94, 3.93], "La41": [2.22, 8.59, 0.59], "O42": [6.68, 15.04, 3.32], "O43": [10.1, 1.05, 12.64], "O44": [6.02, 3.04, 9.66], "O46": [13.21, 5.67, 3.42], "O48": [9.87, 10.83, 5.22], "O49": [8.24, 8.17, 5.44], "O50": [3.66, -0.4, 5.1], "O51": [5.0, 5.99, 10.29], "O55": [7.81, 3.45, 0.67], "O56": [0.55, 8.99, 5.52], "O59": [9.75, 4.09, 6.87], "O60": [2.75, 3.72, 8.55], "O62": [0.45, 0.26, 8.8], "O63": [2.97, 6.02, 4.67], "O66": [6.8, 6.05, 0.81], "O69": [12.61, 3.03, 6.3], "O71": [10.11, 5.98, 3.69], "O72": [10.31, 7.9, 7.88], "O73": [12.18, 3.22, 0.17], "O74": [6.31, 5.68, 3.85], "O75": [5.18, -0.85, 2.43], "O76": [9.73, 11.02, 8.26], "O77": [3.12, 2.07, 2.74], "O79": [2.35, 10.67, 2.0], "O80": [3.44, 2.97, 5.7], "O81": [1.01, 6.37, 8.62], "O82": [11.88, 5.94, 6.19], "O83": [6.02, 8.59, 3.47], "O84": [4.21, 4.74, 1.76], "O86": [1.89, 5.84, 12.44], "O88": [8.25, 12.33, 3.04], "O89": [9.83, 5.73, 0.77], "O90": [2.24, 7.61, 2.99], "O91": [9.6, 1.71, 9.8], "O93": [6.63, 10.93, 5.17], "O94": [6.18, 4.38, 6.82], "O95": [6.5, 7.56, 8.0], "O96": [8.85, 5.68, 9.83], "O97": [10.85, 8.82, 3.07], "O98": [3.25, 3.44, 11.38], "O99": [4.52, 8.74, 0.77], "O100": [9.88, 8.93, 10.7], "O101": [0.08, 10.82, 11.07], "O102": [12.08, 8.25, 12.49], "B105": [2.13, 6.38, 3.63]}}]}